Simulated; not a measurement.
{"what": "The passage of one Re atom through monolayer 1T-HfS₂ with two S vacancies, one in each face and as close as they can be.", "series": ["Metals through monolayer 1T-HfS₂ with two S vacancies, one in each face and as close as they can be (the metal changes)", "Re through openings in monolayer 1T-HfS₂ (the opening changes)", "Re through sheets with two chalcogen vacancies, one in each face and as close as they can be (the sheet changes)"], "method": "Plane-wave PAW DFT in our DFT code, with a smooth cutoff about 420 eV, Gaussian smearing of 0.01 eV, a dipole correction and a search for lower electronic states at each minimum and top. Structures, and every value that names no other method, are from r²SCAN+rVV10 on Γ alone, at its own lattice constant. The values of HSE06+rVV10, rev-vdW-DF2, RPBE are single points at those structures, and not their own minima or saddles. HSE06's rVV10 has our DFT code's own fitted damping. RPBE has no dispersion. Each value under energies includes the change that r²SCAN+rVV10 gave on a Γ-centred 3×3 k-mesh. The periodic cell is neutral, with one guest, and the sheet free-standing, with no substrate, metal film or field. Energies are static, with no zero-point or thermal terms, and with collinear spin and no spin–orbit coupling.", "search": "The learned potential PET-MAD-S 1.6 proposed the structures: it dropped the atom on up to ten spots of each face (or of one, where they're alike) and put it at 16 random places in the sheet, all within 3.4 Å of the defect's middle, and relaxed 13 ways through, of which 2 had their minima relaxed in DFT. The minima and tops given here were then relaxed in r²SCAN+rVV10, with every atom free and the cell fixed, the tops by a climbing elastic band. The atom was also dropped into the widest channel in r²SCAN+rVV10 itself. The path is the lowest over all those hops, which may be joined through copies by symmetry. Hops that looked far lower than the highest weren't climbed. No path was tried on which the atom stays behind in place of one of the sheet's, so a lower route may exist. The landings and the path were chosen on the coarser k-mesh. In choosing the deepest minimum, one more within 0.15 eV of the lowest was also compared on the finer one.", "lab_check": "The barriers are unchecked, as we found no measured one for a metal's passage through a known opening. Against related measurements, mostly on supported sheets or bulk crystals, r²SCAN+rVV10 missed two of our marks. Taking a top under the free atom's energy plus 0.3 eV as passable, it gave 4 of 5 reported outcomes (3 of them inferred with DFT's help), but not the only one that was blocked, Au at bilayer silica. For K on graphene it gave a binding 46% (0.46 eV) stronger, and a height just over 7% lower, than those on graphite, against marks of 25% and 7%. It met our marks on 6 bond lengths in graphene's holes (1.2% off on average; 4 are EXAFS fits of N-doped carbon powders) and on adatoms' sites and magnetism (5 of 6 right, but not Co's site).", "known_errors": "The search can miss a lower path or minimum. A second one, with other random starts and twice the effort, moved 5 of 58 random cases' barriers by over 0.1 eV: one down by 0.4 eV (53%), and four up by 8 to 14%. Another learned potential led DFT to a barrier over 0.1 eV lower in 2 of 27 (by 4 to 5%), and to such a deeper minimum in 1 of 28 (by 7% of its binding). Cells about twice as large moved 10 barriers by 0.05 eV on average (1.5% of their mean, but 45% of the smallest), and their binding energies by up to 7%, though the cases that depend most on the k-mesh weren't among them. In 4 cases VASP, on the same structures, differed by up to 0.02 eV in the barrier (at most 8%) and up to 0.13 eV in the binding energy (29% of that one).", "definitions": "A minimum counts if the guest has pulled none of the sheet's atoms from its place and lies within 4.2 Å of the defect's axis, or else only where no other was found. A landing is the lowest such one that an atom dropped from that side relaxed into, which can lie within the sheet, or at which the proposed paths stopped at over 1.9 Å from the middle on that side, if the way from there has the same top. A barrier is the path's top over that landing, so it leaves out the energy to get away again afterwards. The binding energy is the free atom's and the empty sheet's, less that of the deepest minimum that counts, which needn't lie on the path. A height is over the sheet's middle plane, as that lies about the atom. The solid metal is hcp Re.", "empty_sheet": {"cell": "Hf16S30", "unstrained_lattice_constant_A": 3.633, "faces_are_alike": true, "widest_straight_channel_radius_to_the_nuclei_A": 2.2, "cell_moment_muB": {"r²SCAN+rVV10": 2.0, "HSE06+rVV10": 2.0, "rev-vdW-DF2": 2.0, "RPBE": 2.0}, "about_the_moments": "On the finer k-mesh r²SCAN+rVV10 gives the cell 1.78 μB, so these moments, and the splitting of any levels, come partly from the coarser one.", "highest_filled_and_lowest_empty_level_from_the_upper_vacuum_eV": {"r²SCAN+rVV10": [-5.05, -4.95], "HSE06+rVV10": [-5.07, -4.81]}, "about": "This is the lowest form that was found from starts near the plain cut. One whose atoms have hopped to other sites could be lower.", "largest_move_as_the_opening_relaxed_A": 0.38}, "free_atom_moment_muB": {"r²SCAN+rVV10": 5.0, "HSE06+rVV10": 5.0, "rev-vdW-DF2": 5.0, "RPBE": 5.0}, "outcome": "In r²SCAN+rVV10 the opening holds the atom 1.8 eV more tightly than the perfect sheet does, so getting away costs more than passing.", "energies": {"barrier_from_above_eV": {"r²SCAN+rVV10": 1.38, "HSE06+rVV10": 1.54, "rev-vdW-DF2": 1.0, "RPBE": 1.23}, "binding_energy_eV": {"r²SCAN+rVV10": 5.66, "HSE06+rVV10": 5.44, "rev-vdW-DF2": 5.62, "RPBE": 4.67}, "top_over_the_free_atom_eV": {"r²SCAN+rVV10": -4.28, "HSE06+rVV10": -3.9, "rev-vdW-DF2": -4.62, "RPBE": -3.44}, "deepest_minimum_over_the_solid_metal_eV": {"r²SCAN+rVV10": 2.3}, "top_over_the_solid_metal_eV": {"r²SCAN+rVV10": 3.68}, "deepest_minimum_over_an_adatom_on_the_perfect_sheet_eV": {"r²SCAN+rVV10": -1.83, "HSE06+rVV10": -1.88, "rev-vdW-DF2": -1.33, "RPBE": -1.37}, "top_over_an_adatom_on_the_perfect_sheet_eV": {"r²SCAN+rVV10": -0.44, "HSE06+rVV10": -0.34, "rev-vdW-DF2": -0.33, "RPBE": -0.15}}, "agreement": {"barrier_from_above": "The 4 functionals span 0.54 eV (39% of r²SCAN+rVV10's value), and agree on the sign.", "binding_energy": "The 4 functionals span 0.99 eV (17% of r²SCAN+rVV10's value), and agree on the sign.", "top_over_the_free_atom": "The 4 functionals span 1.18 eV (28% of r²SCAN+rVV10's value), and agree on the sign."}, "rates": {"about": "log₁₀ of the passages a second of an atom at the upper landing, by Arrhenius's law with an assumed, and not calculated, attempt frequency of 10¹³ per second. It leaves out getting away on the far side, and the atom's leaving by easier ways.", "at_100_C": {"r²SCAN+rVV10": -5.6, "HSE06+rVV10": -7.8, "rev-vdW-DF2": -0.5, "RPBE": -3.6, "spread_in_decades": 7.3}, "at_400_C": {"r²SCAN+rVV10": 2.7, "HSE06+rVV10": 1.5, "rev-vdW-DF2": 5.5, "RPBE": 3.8, "spread_in_decades": 4.0}}, "landing_from_above": {"height_A": 1.41, "nearest_neighbours_A": {"S": [2.37, 2.37], "Hf": [2.63, 2.63, 2.7]}, "guest_hirshfeld_moment_muB": 1.05, "guest_bader_charge_e": -0.71, "largest_move_of_a_sheet_atom_A": 0.33, "cell_moment_muB": {"r²SCAN+rVV10": 1.0, "HSE06+rVV10": 1.0, "rev-vdW-DF2": 1.0, "RPBE": 1.0}, "about_the_moments": "On the finer k-mesh r²SCAN+rVV10 gives the cell 1.22 μB, so these moments, and the splitting of any levels, come partly from the coarser one.", "highest_filled_and_lowest_empty_level_from_the_upper_vacuum_eV": {"r²SCAN+rVV10": [-5.14, -4.94], "HSE06+rVV10": [-5.18, -4.8]}}, "top_of_the_path": {"height_A": -0.05, "nearest_neighbours_A": {"S": [2.4, 2.44], "Hf": [2.43, 2.47, 2.83]}, "guest_hirshfeld_moment_muB": 0.68, "guest_bader_charge_e": -0.55, "largest_move_of_a_sheet_atom_A": 0.86, "cell_moment_muB": {"r²SCAN+rVV10": 1.0, "HSE06+rVV10": 1.0, "rev-vdW-DF2": 1.0, "RPBE": 1.0}, "about_the_moments": "On the finer k-mesh r²SCAN+rVV10 gives the cell 0.14 μB, so these moments, and the splitting of any levels, come partly from the coarser one.", "highest_filled_and_lowest_empty_level_from_the_upper_vacuum_eV": {"r²SCAN+rVV10": [-5.08, -4.96], "HSE06+rVV10": [-5.1, -4.82]}, "energy_of_bending_the_sheet_alone_eV": 1.9}, "path": {"about": "From above to below, in r²SCAN+rVV10, without the finer mesh. Energies count from the landing from above, and the images' include the smearing's entropy.", "steps": [{"minimum_eV": 0.0, "height_A": 1.41, "nearest_neighbours_A": {"S": [2.37, 2.37], "Hf": [2.63, 2.63, 2.7]}}, {"hop": "a copy of another by symmetry", "top_eV": 0.32, "images_height_A": [1.41, 1.34, 1.27, 1.25, 1.36, 1.46, 1.57, 1.68, 1.7], "images_eV": [0.0, 0.03, 0.07, 0.08, 0.11, 0.14, 0.21, 0.32, 0.3], "images_cell_moment_muB": [1.0, 1.0, 1.0, 1.0, 1.0, 1.0, 1.0, 1.0, 1.0]}, {"minimum_eV": 0.3, "height_A": 1.7, "nearest_neighbours_A": {"Hf": [2.51, 2.58, 2.58]}}, {"hop": "a copy of another by symmetry", "top_eV": 1.25, "images_height_A": [1.7, 1.67, 1.22, 1.09, 0.94, 0.67, 0.5, -0.05, -0.66], "images_eV": [0.3, 0.39, 1.06, 0.9, 1.16, 1.1, 1.16, 1.25, 1.09], "images_cell_moment_muB": [1.0, 1.0, 1.0, 1.0, 1.0, 1.0, 1.0, 1.0, 1.0], "its_dips_relaxed": [{"minimum_eV": 1.09, "height_A": 0.66, "nearest_neighbours_A": {"Hf": [2.42, 2.53, 2.8], "S": [2.49, 2.55]}}, {"minimum_eV": 0.3, "height_A": 1.7, "nearest_neighbours_A": {"Hf": [2.51, 2.58, 2.58]}}]}, {"minimum_eV": 1.09, "height_A": -0.66, "nearest_neighbours_A": {"Hf": [2.42, 2.53, 2.8], "S": [2.49, 2.55]}}, {"hop": "climbed", "top_eV": 1.25, "images_height_A": [-0.66, -0.05, 0.44, 0.56, 0.66], "images_eV": [1.09, 1.25, 1.16, 1.16, 1.09], "images_cell_moment_muB": [1.0, 1.0, 1.0, 1.0, 1.0]}, {"minimum_eV": 1.09, "height_A": 0.66, "nearest_neighbours_A": {"Hf": [2.42, 2.53, 2.8], "S": [2.49, 2.55]}}, {"hop": "climbed", "top_eV": 1.25, "images_height_A": [0.66, 0.05, -0.5, -0.67, -0.94, -1.09, -1.22, -1.67, -1.7], "images_eV": [1.09, 1.25, 1.16, 1.1, 1.16, 0.9, 1.06, 0.39, 0.3], "images_cell_moment_muB": [1.0, 1.0, 1.0, 1.0, 1.0, 1.0, 1.0, 1.0, 1.0], "its_dips_relaxed": [{"minimum_eV": 1.09, "height_A": -0.66, "nearest_neighbours_A": {"Hf": [2.42, 2.53, 2.8], "S": [2.49, 2.55]}}, {"minimum_eV": 0.3, "height_A": -1.7, "nearest_neighbours_A": {"Hf": [2.51, 2.58, 2.58]}}]}, {"minimum_eV": 0.3, "height_A": -1.7, "nearest_neighbours_A": {"Hf": [2.51, 2.58, 2.58]}}, {"hop": "climbed", "top_eV": 0.32, "images_height_A": [-1.7, -1.68, -1.57, -1.46, -1.36, -1.25, -1.27, -1.34, -1.41], "images_eV": [0.3, 0.32, 0.21, 0.14, 0.11, 0.08, 0.07, 0.03, 0.0], "images_cell_moment_muB": [1.0, 1.0, 1.0, 1.0, 1.0, 1.0, 1.0, 1.0, 1.0]}, {"minimum_eV": 0.0, "height_A": -1.41, "nearest_neighbours_A": {"S": [2.37, 2.37], "Hf": [2.63, 2.63, 2.7]}}], "crosses_this_far_from_the_axis_A": 0.2, "higher_paths_tops_eV": [1.37, 1.37]}, "structures": {"about": "Cartesian positions in Å, from r²SCAN+rVV10, of the guest and of 24 of the sheet's atoms about its way.", "cell": [[14.533, 0.0, 0.0], [-7.267, 12.586, 0.0], [0.0, 0.0, 17.0]], "empty": ["Hf -1.06 1.83 0.00", "Hf -2.77 4.80 0.00", "S -0.89 3.70 1.48", "S -2.76 2.62 -1.48", "Hf 2.77 -4.80 0.00", "Hf 1.06 -1.83 0.00", "S 2.75 -2.62 1.48", "S 0.89 -3.70 -1.48", "Hf 2.98 1.72 -0.24", "S 4.49 0.56 1.36", "S 2.60 -0.50 -1.38", "Hf 0.92 4.74 -0.04", "S 2.73 3.61 1.36", "S 0.87 2.50 -1.38", "Hf 4.57 -1.57 -0.05", "S 4.68 2.70 -1.57", "S -4.68 -2.70 1.57", "Hf -4.57 1.57 0.05", "S -2.60 0.50 1.38", "S -4.49 -0.56 -1.36", "Hf -0.92 -4.74 0.05", "Hf -2.97 -1.72 0.24", "S -0.87 -2.50 1.38", "S -2.73 -3.61 -1.36"], "landing_from_above": ["Re -0.67 -0.39 1.46", "Hf -0.99 1.73 -0.06", "Hf -2.77 4.74 -0.06", "S -0.91 3.69 1.40", "S -2.80 2.60 -1.53", "Hf 2.72 -4.77 -0.06", "Hf 1.01 -1.72 -0.06", "S 2.74 -2.64 1.40", "S 0.85 -3.73 -1.53", "Hf 2.83 1.63 -0.14", "S 4.46 0.51 1.39", "S 2.68 -0.52 -1.46", "Hf 0.92 4.74 -0.05", "S 2.68 3.61 1.39", "S 0.89 2.58 -1.46", "Hf 4.57 -1.58 -0.05", "S 4.57 2.64 -1.46", "S -4.58 -2.65 1.60", "Hf -4.51 1.57 0.03", "S -2.79 0.68 1.58", "S -4.45 -0.56 -1.33", "Hf -0.89 -4.69 0.03", "Hf -2.78 -1.60 0.27", "S -0.81 -2.75 1.58", "S -2.71 -3.57 -1.33"], "top_of_the_path": ["Re -0.24 -0.08 -0.02", "Hf -1.01 2.12 -0.71", "Hf -2.77 4.84 -0.13", "S -0.85 3.71 1.12", "S -3.03 2.83 -1.83", "Hf 2.75 -4.83 0.25", "Hf 0.87 -2.13 0.79", "S 2.96 -2.77 1.88", "S 0.87 -3.70 -1.07", "Hf 2.80 1.77 -0.30", "S 4.38 0.62 1.33", "S 1.94 -0.51 -0.94", "Hf 0.93 4.87 -0.29", "S 2.59 3.64 1.26", "S 1.07 2.83 -1.84", "Hf 4.58 -1.64 0.22", "S 4.64 2.62 -1.57", "S -4.54 -2.60 1.44", "Hf -4.46 1.56 -0.12", "S -2.28 0.66 1.09", "S -4.39 -0.60 -1.44", "Hf -0.94 -4.90 0.26", "Hf -2.58 -1.66 0.11", "S -1.16 -2.95 1.87", "S -2.56 -3.69 -1.34"]}, "run_times": ["relaxation with r²SCAN+rVV10 in our DFT code (3 atoms): 8 s on 8 vCPUs (AMD EPYC).", "starting structures, relaxed by the learned potential PET-MAD-S 1.6 (46 atoms): 45 s on 4 vCPUs (AMD EPYC).", "r²SCAN+rVV10 relaxations in our DFT code, with searches for lower electronic states, 27 runs (46 to 47 atoms): 143 to 911 s each on 16 vCPUs (AMD EPYC, Intel Xeon).", "a search for resting places and paths, by the learned potential PET-MAD-S 1.6 (47 atoms): 1,294 s on 8 vCPUs (AMD EPYC).", "r²SCAN+rVV10 climbing elastic band in our DFT code, with a search for lower electronic states at its top, 5 runs (47 atoms): 475 to 3,024 s each on 16 vCPUs (AMD EPYC, Intel Xeon).", "single points in our DFT code, with searches for lower electronic states, by r²SCAN+rVV10, rev-vdW-DF2, RPBE, 5 runs (1 to 47 atoms): 47 to 1,141 s each on 16 vCPUs (AMD EPYC, Intel Xeon, Intel Xeon Platinum 8488C).", "HSE06+rVV10 single point in our DFT code, started from r²SCAN+rVV10's, with searches for lower electronic states, 2 runs (47 atoms): 23 to 33 s each on one H100.", "single points in our DFT code, with searches for lower electronic states, by r²SCAN+rVV10 (46 atoms): 346 s on 16 vCPUs (Intel Xeon).", "HSE06+rVV10 single point in our DFT code, started from r²SCAN+rVV10's, with searches for lower electronic states, 2 runs (1 to 46 atoms): 14 to 44 s each on one H200.", "r²SCAN+rVV10 relaxation of the solid metal in our DFT code (2 atoms): 32 s on 8 vCPUs (AMD EPYC)."]}